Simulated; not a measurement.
{"formula": "Zr5Ru6Al", "space_group": "Immm", "property": "Mössbauer parameters", "of": {"nucleus": "99Ru"}, "method": {"name": "r²SCAN", "program": "dft", "known_error": "In our tests its isomer shifts missed 11 measured ones by 0.06 mm/s on average, of a range of 1.9."}, "notes": ["The parameters are for atoms at rest. Velocities are for the γ ray of 89.4 keV. The coupling is eQVzz, for the excited level's tabulated quadrupole moment Q of +231 mb (Stone, IAEA, INDC(NDS)-0833, 2021). A site's number counts its element's sites in the structure's order.", "The isomer shift is against Ru metal, from the density at the nucleus by a straight line that is fitted to the measured shifts of 11 sites. Four of those are complex ions, which we calculated in salts of our own choice. We haven't compared this nucleus's calculated couplings with measured ones.", "Where the asymmetry is near 1, the signs and Vzz's axis say little."], "values": {"sites": {"Ru1": {"isomer_shift_mm_per_s": -0.19, "quadrupole_coupling_mm_per_s": 0.26, "Vzz_1e21_V_per_m2": 3.3, "asymmetry": 0.94, "Vzz_axis": "along c"}, "Ru2": {"isomer_shift_mm_per_s": -0.12, "quadrupole_coupling_mm_per_s": -0.23, "Vzz_1e21_V_per_m2": -2.98, "asymmetry": 0.17, "Vzz_axis": "along its bonds to Al and Zr"}}, "mean_isomer_shift_mm_per_s": -0.15}, "structure": {"cell": {"a": 4.546, "b": 6.453, "c": 13.657}, "sites": [["Zr", "2a", 0, 0, 0], ["Zr", "4i", 0, 0, 0.3421], ["Zr", "4j", 0.5, 0, 0.1689], ["Ru", "4h", 0, 0.2513, 0.5], ["Ru", "8l", 0, 0.2506, 0.166], ["Al", "2d", 0.5, 0, 0.5]], "relaxed_in": "r²SCAN", "starting_structure": "a calculated one from the Alexandria database"}, "ground_state": {"method": "r²SCAN", "program": "dft", "energy_above_hull_meV_per_atom": 0, "magnetic_order": "none"}, "notes_on_the_results": {"notes": ["By Löwdin's projections, Ru1's d orbitals hold 7.47 electrons, and dxy + dx²−y² − (dxz + dyz)/2 − dz² is +0.02, with z along the axis of Vzz; Ru2's d orbitals hold 7.45 electrons, and dxy + dx²−y² − (dxz + dyz)/2 − dz² is −0.02, with z along the axis of Vzz. These counts move charge from anions to cations, so they compare only between sites with like neighbours, and to about 0.03 electron. A positive imbalance makes Vzz more positive, but uneven p orbitals, which aren't counted, often outweigh it."]}, "run_times": {"this_property": ["r²SCAN single point with electric field gradients, 2 runs (12 atoms): 12 s (480 k-points) and 19 s (960 k-points) on 16 vCPUs (AMD EPYC).", "r²SCAN single point (12 atoms, 480 k-points): 16 s on 16 vCPUs (AMD EPYC).", "Together these used 13 vCPU-minutes."]}}